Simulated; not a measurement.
{"formula": "NaNbSe2", "space_group": "P6_3/mmc", "property": "orbital make-up of the electronic states", "method": {"name": "r²SCAN, with Löwdin's projections of the states", "program": "our DFT code", "known_error": "In our tests on 61 crystals, our DFT code and VASP agreed within 0.05 eV on a centre and 1 point on a share nine times in ten, but another choice of orbitals often changes a share by 10 to 60% of itself, and typically moves a centre by 0.1 eV, or by 0.3 for an early metal's d and 0.7 for a metal's p."}, "notes": ["Our DFT code projects the states on free atoms' orbitals, made orthogonal by Löwdin's method, and our own script averages over energy, so counts and shares are approximate.", "A shell's centre is the mean energy of the middle 80% of its filled states, over all its element's atoms, and its marks are the means around their 10% and 90% points. Its count includes its share of the bonds, so a formally empty shell has one too.", "Energies are from the valence-band top, and states are counted down to −17 eV. A shell may have gaps between its marks, so its centre is a mean and needn't be a level. Weight in a distant band can pull a mark far out, and the centre too.", "The shares of the highest filled and the lowest empty state are means over any states that are degenerate with them. Those within 0.3 eV can differ, since a flatter band nearby can outweigh that state.", "The rest of the states lies in shells that aren't named, such as most elements' outer s, or in no orbital, as between the atoms. Most metals' empty p shells aren't projected on, so their neighbours' counts and shares take in part of that weight.", "These states are calculated without spin–orbit coupling, which would split Se 4p."], "values": {"filled_shells": {"Nb 4d": {"electrons_per_atom": 4.2, "centre_eV": -2.92, "lower_mark_eV": null, "upper_mark_eV": -0.7}, "Se 4p": {"electrons_per_atom": 4.6, "centre_eV": -4.04, "lower_mark_eV": -5.8, "upper_mark_eV": -2.5}}, "shares_within_0.3_eV_of_the_valence_band_top_percent": {"Nb 4d": 78, "Se 4p": 17, "the rest": 5}, "shares_within_0.3_eV_of_the_conduction_band_bottom_percent": {"Nb 4d": 55, "Se 4p": 14, "the rest": 31}, "shares_of_the_highest_filled_state_percent": {"Nb 4d": 74, "Se 4p": 21, "the rest": 5}, "shares_of_the_lowest_empty_state_percent": {"Nb 4d": 53, "Se 4p": 13, "the rest": 34}}, "structure": {"cell": {"a": 3.565, "c": 14.838}, "sites": [["Na", "2a", 0, 0, 0], ["Nb", "2b", 0, 0, 0.25], ["Se", "4f", "1/3", "2/3", 0.1395]], "relaxed_in": "r²SCAN", "starting_structure": "a calculated one from the Materials Project"}, "ground_state": {"method": "r²SCAN", "program": "our DFT code", "energy_above_hull_meV_per_atom": 0, "magnetic_order": "none"}, "notes_on_the_results": {"notes": ["Part of Nb 4d lies far down, among the s bands, which pull its lower mark down to −8.1 eV, so that isn't given as a value.", "The remaining notes are on the crystal's structure and ground state.", "At its size, the gap in r²SCAN is typically 20 to 40% too narrow, by our tests, and can be under half the real one."]}, "run_times": {"this_property": ["Our DFT code, r²SCAN single point with density of states (8 atoms, 300 k-points, 1,296-point k-mesh for the density of states): 9 s on 16 vCPUs (AMD EPYC)."]}}